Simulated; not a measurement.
{"formula": "Zn2GaPN4", "space_group": "I-4", "property": "band gap", "method": {"name": "HSE06, without phonons or spin–orbit coupling, but for the values that name the coupling", "program": "dft", "known_error": "In our tests on 150 semiconductors to which it gave 1 to 4 eV, HSE06 missed the measured gap by 0.3 eV on average, and was up to about 1 eV too narrow in ionic ones."}, "notes": ["HSE06's band edges were sought on its k-mesh, at points where the ground state's bands lie at or near their edges, and where its own levels pointed to a narrower gap. So a place that symmetry doesn't fix is usually taken from those bands, and is only rough.", "Coordinates of k are in the reciprocal axes of the conventional cell."], "caution": "The crystal's structure or ground state is in some doubt; see the notes after the results.", "structure": {"cell": {"a": 4.471, "c": 8.479}, "sites": [["Zn", "2a", 0, 0, 0], ["Zn", "2c", 0, 0.5, 0.25], ["Ga", "2b", 0, 0, 0.5], ["P", "2d", 0, 0.5, 0.75], ["N", "8g", 0.2047, 0.2784, 0.6363]], "relaxed_in": "r²SCAN", "starting_structure": "a calculated one from the Alexandria database"}, "values": {"band_gap_eV": 3.88, "gap_type": "indirect", "valence_top_at": "near k = (0.57, 0.01, 0)", "conduction_bottom_at": "Γ", "least_direct_gap_eV": 4.41, "least_direct_gap_at": "Γ", "band_gap_with_spin_orbit_eV": 3.87}, "ground_state": {"method": "r²SCAN", "program": "dft", "energy_above_hull_meV_per_atom": 12, "band_gap_eV": 2.87, "magnetic_order": "none"}, "notes_on_the_results": {"notes": ["The gap with spin–orbit coupling is HSE06's, less the 0.01 eV that the coupling takes from the gap in r²SCAN on this structure.", "The remaining notes are on the crystal's structure and ground state.", "The crystal lies 12 meV per atom above another structure of this formula, one from our own calculations in space group Pc."]}, "run_times": {"this_property": ["HSE06 single point with band energies (8 atoms, 5×5×5 k-mesh, bands at 3 k-points): 20 s on 16 vCPUs (Intel Xeon).", "r²SCAN+SOC single point with band energies (8 atoms, 5×5×5 k-mesh, with a search for the band edges): 55 s on 16 vCPUs (AMD EPYC).", "Together these used 20 vCPU-minutes.", "Of these, the runs added for a study of the band edges with spin–orbit coupling used 15 vCPU-minutes."]}}